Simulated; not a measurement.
{"formula": "Cu8Ag", "space_group": "I4/mmm", "property": "relaxed structure and formation energy", "method": {"name": "r²SCAN", "program": "dft", "known_error": "On alloys and other crystals with few anions or none in our tests, it missed measured formation enthalpies by 0.05 eV per atom and volumes by 1.5% on average. Its competing phases and elements may have used any of our builds. Put on one zero, their energies agreed within 0.13 meV per atom in nine of ten, but about one magnetic run in fifty ended in another state."}, "notes": ["A learned potential took the relaxation's first steps, and DFT finished it. No distortion of lower symmetry was looked for, except any that an order of spins or orbitals brings, so the crystal may be unstable against one.", "The hull is built from a list of measured and predicted phases of these elements, in the same method. Most of those were relaxed by a learned potential and then loosely by DFT, which in a few left the potential's cell as it was.", "In our tests the cohesive energies of 22 transition metals missed by 0.4 eV per atom on average, and a compound carries its elements' errors in proportion.", "The states at the Fermi level are averaged over about 0.1 eV.", "A label such as Cu1 counts that element's sites, in the structure's order.", "The formation energy is relative to fcc Cu and fcc Ag.", "Our list of phases has no other structure of this formula, so none was compared."], "values": {"formation_energy_eV_per_atom": 0.045, "energy_above_hull_meV_per_atom": 45, "cohesive_energy_eV_per_atom": 3.74, "band_gap_eV": 0.0, "states_at_fermi_level_per_eV_per_atom": 0.29, "unenhanced_sommerfeld_coefficient_mJ_per_K2_per_mol_of_atoms": 0.69, "density_g_per_cm3": 9.38, "volume_Å3_per_atom": 12.12, "magnetic_order": "none", "dimensions_of_bonding": 3, "is_polar": false, "nearest_neighbours_Å": {"Cu–Cu": 2.51, "Ag–Ag": 2.62}, "neighbours": {"Cu1": "12 Cu (8 at 2.51 and 4 at 2.62 Å) [cuboctahedron]", "Cu2": "12 Cu (8 at 2.51 and 4 at 2.62 Å) [cuboctahedron]", "Cu3": "12 Cu (8 at 2.51 and 4 at 2.62 Å) [cuboctahedron]", "Cu4": "8 Cu (4 at 2.51 and 4 at 2.62 Å) and 4 Ag at 2.75 Å [cuboctahedron]", "Ag": "4 Ag at 2.62 Å and 8 Cu at 2.75 Å [cuboctahedron]"}, "lowest_mixture_of_other_formulas": [{"formula": "Cu", "share_of_atoms": 0.889}, {"formula": "Ag", "share_of_atoms": 0.111}], "energy_above_that_mixture_meV_per_atom": 45}, "structure": {"cell": {"a": 2.622, "c": 31.738}, "sites": [["Cu", "4e", 0, 0, 0.1169], ["Cu", "4e", 0, 0, 0.2234], ["Cu", "4e", 0, 0, 0.3299], ["Cu", "4e", 0, 0, 0.4362], ["Ag", "2a", 0, 0, 0]], "relaxed_in": "r²SCAN", "before_relaxation": {"source": "a calculated one from the Open Quantum Materials Database", "space_group": "I4/mmm", "cell": {"a": 2.637, "c": 32.415}, "sites": [["Cu", "4e", 0, 0, 0.1166], ["Cu", "4e", 0, 0, 0.2232], ["Cu", "4e", 0, 0, 0.33], ["Cu", "4e", 0, 0, 0.4366], ["Ag", "2a", 0, 0, 0]]}}, "notes_on_the_results": {"notes": ["The relaxed crystal is itself among the listed phases, one from OQMD.", "No lower state came from starting with parallel spins."]}, "run_times": {"relaxation_and_ground_state": ["The learned potential PET-MAD, first guess at the structure, which DFT may not use (9 atoms): 12 s on 4 vCPUs (Intel Xeon).", "r²SCAN single point, 5 runs (9 atoms): from 5 s (81 k-points, spin-polarised) to 32 s (400 k-points, spin-polarised, light settings) on 4 vCPUs (Intel Xeon), summing to 69 s.", "r²SCAN relaxation, 2 runs (9 atoms): 14 s (400 k-points, 6 steps) and 39 s (784 k-points, 5 steps) on 4 vCPUs.", "r²SCAN single point with band energies (9 atoms, 484 k-points, bands at 229 k-points): 18 s on 4 vCPUs (AMD EPYC 9R45).", "Together these used 10 vCPU-minutes."]}}